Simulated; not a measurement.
{"formula": "LaPd8Ga4", "space_group": "I4/mmm", "property": "orbital make-up of the electronic states", "method": {"name": "r²SCAN, with Löwdin's projections of the states", "program": "our DFT code", "known_error": "In our tests on 61 crystals, our DFT code and VASP agreed within 0.05 eV on a centre and 1 point on a share nine times in ten, but another choice of orbitals often changes a share by 10 to 60% of itself, and typically moves a centre by 0.1 eV, or by 0.3 for an early metal's d and 0.7 for a metal's p."}, "notes": ["Our DFT code projects the states on free atoms' orbitals, made orthogonal by Löwdin's method, and our own script averages over energy, so counts and shares are approximate.", "A shell's centre is the mean energy of the middle 80% of its filled states, over all its element's atoms, and its marks are the means around their 10% and 90% points. Its count includes its share of the bonds, so a formally empty shell has one too.", "Energies are from the Fermi level, and states are counted down to −12 eV, or −17 for La 5d, Ga 4s and Ga 4p. A shell may have gaps between its marks, so its centre is a mean and needn't be a level. Weight in a distant band can pull a mark far out, and the centre too.", "Densities of states are of both spins, and are converged to about 5%, except beside narrow peaks and in dips. Those at the Fermi level are averaged over about 0.1 eV, so beside a steep edge they take in its tail.", "The rest of the states lies in shells that aren't named, such as most elements' outer s, or in no orbital, as between the atoms. Most metals' empty p shells aren't projected on, so their neighbours' counts and shares take in part of that weight.", "The d shell of La is wide enough to take in part of the neighbours' states, so its weight in the filled states and at the Fermi level can be too high.", "The f shell of La is empty in the free atom, so its count is mixed in from other states, and its weight in the filled states and at the Fermi level depends much on the projection."], "structure": {"cell": {"a": 8.829, "c": 5.38}, "sites": [["La", "2a", 0, 0, 0], ["Pd", "8i", 0.3386, 0, 0], ["Pd", "8j", 0.2742, 0.5, 0], ["Ga", "8f", 0.25, 0.25, 0.25]], "relaxed_in": "r²SCAN", "starting_structure": "a calculated one from the Alexandria database"}, "values": {"filled_shells": {"La 5d": {"electrons_per_atom": 2.0, "centre_eV": -3.15, "lower_mark_eV": -6.8, "upper_mark_eV": -0.6}, "La 4f": {"electrons_per_atom": 0.2, "centre_eV": -2.34, "lower_mark_eV": -4.6, "upper_mark_eV": -0.4}, "Pd 4d": {"electrons_per_atom": 9.3, "centre_eV": -3.12, "lower_mark_eV": -4.8, "upper_mark_eV": -1.5}, "Ga 4s": {"electrons_per_atom": 1.1, "centre_eV": -7.4, "lower_mark_eV": -9.5, "upper_mark_eV": -2.3}, "Ga 4p": {"electrons_per_atom": 2.1, "centre_eV": -3.87, "lower_mark_eV": -7.4, "upper_mark_eV": -0.6}}, "states_at_the_fermi_level_per_eV_per_atom": 0.44, "mean_states_per_eV_per_atom_in_ranges_from_the_fermi_level": {"−1.5 to 0 eV": 0.5, "−0.3 to 0 eV": 0.39, "0 to 0.3 eV": 0.38, "0 to 1.5 eV": 0.4}, "shares_at_the_fermi_level_percent": {"Pd 4d": 40, "Ga 4p": 33, "La 5d": 11, "Ga 4s": 3, "La 4f": 1, "the rest": 12}, "states_at_the_fermi_level_per_eV_per_atom_of_its_element": {"La 5d": 0.62, "La 4f": 0.064, "Pd 4d": 0.28, "Ga 4s": 0.047, "Ga 4p": 0.47}}, "ground_state": {"method": "r²SCAN", "program": "our DFT code", "energy_above_hull_meV_per_atom": 58, "magnetic_order": "none"}, "notes_on_the_results": {"notes": ["Within 1.5 eV of the Fermi level the density of states, per eV and atom and averaged over about 0.1 eV, is highest (0.96) at −1.30 eV. Within 1.5 eV of the Fermi level it is lowest (0.33) at −0.55 eV."]}, "run_times": {"this_property": ["Our DFT code, r²SCAN single point with density of states (13 atoms, 8×8×8 k-mesh, 14×14×14 k-mesh for the density of states): 54 s on 16 vCPUs (Intel Xeon)."]}}